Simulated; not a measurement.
{"formula": "PtSiBi", "space_group": "C2/m", "property": "electric field gradients and quadrupole couplings", "method": {"name": "r²SCAN", "program": "dft", "known_error": "These runs use's own PAW data, which differ from the ground state's."}, "notes": ["Spin–orbit coupling is left out, which can move the gradients at and beside Pt and Bi. In our tests it moved some heavy elements' by next to nothing, and Bi's in Bi₂Se₃ by over half.", "We haven't compared a gradient at Pt with measurement, so the known error doesn't cover it."], "caution": "Some of these results are doubtful; see the notes after them.", "values": {"sites": {"Pt": {"Vzz_1e21_V_per_m2": -2.94, "asymmetry": 0.28}, "Si": {"Vzz_1e21_V_per_m2": -0.92, "asymmetry": 0.98}, "Bi": {"Vzz_1e21_V_per_m2": 25.9, "asymmetry": 0.3, "Vzz_axis": "at 67° to its shortest bond (to Pt)", "isotope": "209Bi", "quadrupole_coupling_size_MHz": 264, "highest_NQR_line_MHz": 43.7}}}, "structure": {"cell": {"a": 8.803, "b": 3.867, "c": 7.613, "beta": 96.78}, "sites": [["Pt", "4i", 0.1865, 0, 0.286], ["Si", "4i", 0.3725, 0, 0.5438], ["Bi", "4i", 0.1281, 0, 0.8634]], "relaxed_in": "r²SCAN", "starting_structure": "a calculated one from the Alexandria database"}, "ground_state": {"method": "r²SCAN", "program": "dft", "energy_above_hull_meV_per_atom": 99, "magnetic_order": "none"}, "notes_on_the_results": {"notes": ["The gradients are for atoms at rest. Vzz is the tensor's principal value of largest size. A coupling is the size of eQVzz/h, for the isotope's tabulated quadrupole moment Q (Stone, IAEA, INDC(NDS)-0833, 2021, and for Bi arXiv:2503.19488).", "By Löwdin's projections in the DFT code, Bi's p orbital along the axis of Vzz holds 0.97 electrons, and the two across it 1.08 each on average. These counts move charge from anions to cations, so they compare only between sites with like neighbours, and to about 0.03 electron. In our tests an imbalance of under 0.2 electron followed the gradient poorly.", "The gradient at Pt is what is left of large parts that cancel.", "At Pt and Si, a coarser mesh of k-points may change the gradient by up to a quarter, or by 0.04 × 10²¹ V/m² where it is small.", "Where the asymmetry is near 1, Vzz's sign and axis say little.", "The remaining notes are on the crystal's structure and ground state.", "Another structure of this formula, one built by analogy with a form of PtSiSb, in space group Pbca, lies 13 meV per atom below the crystal."]}, "run_times": {"this_property": ["r²SCAN single point with electric field gradients (6 atoms, 3,456 k-points): 4.4 min on 4 vCPUs (Intel Xeon).", "r²SCAN single point with electric field gradients on a coarser k-mesh as a check (6 atoms, 1,512 k-points): 74 s on 4 vCPUs (Intel Xeon).", "r²SCAN single point (6 atoms, 675 k-points): 18 s on 4 vCPUs (AMD EPYC).", "Together these used 24 vCPU-minutes."]}}